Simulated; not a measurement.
{"formula": "Ti6NbSb", "space_group": "Amm2", "property": "plasma frequency and Fermi velocity", "method": {"name": "r²SCAN", "program": "The DFT code and BoltzTraP2 26.3.1", "known_error": "In our tests on 28 metals, its plasma frequencies missed the measured ones by 13% in the median and were mostly too high, most of all in the magnets Fe and FeSn, at 1.7 and 2.6 times the measured."}, "notes": ["BoltzTraP2 interpolated the bands from 1528 irreducible k-points. The sums over the Fermi surface are at 300 K, without spin–orbit coupling, averaged over magnetic domains. The plasma frequency is Drude's, unscreened. All electrons are taken to have one mean free path λ, which isn't calculated. Correlations that make electrons heavier are left out.", "These are the figures of the magnetic order that is given, and can change much with that order.", "The remaining notes are on the crystal's structure and ground state.", "r²SCAN can give a metal moments that are too large, or that the real one lacks, and can choose the wrong order."], "caution": "The crystal's structure or ground state is in some doubt; see the notes after the results.", "structure": {"cell": {"a": 4.508, "b": 6.71, "c": 9.391}, "sites": [["Ti", "2a", 0, 0, 0], ["Ti", "2b", 0.5, 0, 0.2249], ["Ti", "4d", 0, 0.2275, 0.245], ["Ti", "4e", 0.5, 0.241, 0.483], ["Nb", "2a", 0, 0, 0.4921], ["Sb", "2b", 0.5, 0, 0.7365]], "relaxed_in": "r²SCAN", "starting_structure": "a calculated one from the Alexandria database"}, "values": {"plasma_frequency_eV": 1.41, "rms_fermi_velocity_1e5_m_per_s": 1.27, "resistivity_times_mean_free_path_1e-16_ohm_m2": 35.4, "lowest_plasma_frequency_eV": 1.28, "highest_plasma_frequency_eV": 1.52, "resistivity_times_mean_free_path_along_best_axis_1e-16_ohm_m2": 29.8, "resistivity_times_mean_free_path_along_worst_axis_1e-16_ohm_m2": 43.2}, "ground_state": {"method": "r²SCAN", "program": "dft", "energy_above_hull_meV_per_atom": 43, "magnetic_order": "antiferromagnetic"}, "notes_on_the_results": {"notes": ["The plasma frequency is 1.52 eV along a, 1.41 along b and 1.28 along c, with a root mean square of 1.41. On their own k-mesh, these sums have 0.83 states per eV and atom at the Fermi level.", "The resistivity times λ is 29.8 × 10⁻¹⁶ Ω m² along a, 35.7 along b and 43.2 along c, with a harmonic mean of 35.4.", "The remaining notes are on the crystal's structure and ground state.", "In its magnetic order, a distortion strains the crystal by up to 0.2% and shifts atoms by up to 0.02 Å, which is averaged out in the structure that is given."]}, "run_times": {"this_property": ["r²SCAN single point with band energies, 9 runs (16 atoms, 336 k-points, spin-polarised): from 65 s (bands at 78 k-points) to 4.5 min (bands at 509 k-points) on 16 vCPUs (AMD EPYC), summing to 23 min.", "BoltzTraP2, band interpolation and Boltzmann transport, 4 runs (16 atoms): from 8 s (22 bands, 540 irreducible k-points) to 21 s (24 bands, 1,528 irreducible k-points) on 4 vCPUs (AMD EPYC), summing to 49 s.", "Together these used 6.2 vCPU-hours."]}}